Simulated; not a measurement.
{"formula": "CaGd2Te4", "space_group": "P2/m", "property": "effective masses", "method": {"name": "r²SCAN+rVV10 without spin–orbit coupling or phonons, as the bare bands' conductivity masses, averaged over each edge's carriers at 300 K", "program": "The DFT code and BoltzTraP2 26.3.1", "known_error": "We have no test on magnets, whose masses depend strongly on the functional."}, "notes": ["A carrier's mass is the harmonic mean over directions.", "The distance to the next band is the least at one k-point, among the states within 0.1 eV of the edge.", "Spin–orbit coupling on its heavy atoms can change the masses markedly.", "The moments are held in their order, which a real crystal may have lost at 300 K. Another order, even of nearly the same energy, can halve or double a heavy mass.", "The remaining notes are on the crystal's structure and ground state.", "Without spin–orbit coupling, a narrow gap in r²SCAN+rVV10 of a compound of Sb, Te, Hg or Tl can be too wide as well as too narrow.", "With spin–orbit coupling a gap in r²SCAN+rVV10 is usually too narrow, so it needn't be nearer the real one than the gap without.", "r²SCAN+rVV10 can choose the wrong magnetic order, or give one to a crystal that really has none."], "caution": "The crystal's structure or ground state is in some doubt; see the notes after the results.", "values": {"electron_mass_mₑ": 0.42, "electron_masses_by_direction_mₑ": {"along b": 0.29, "along [101]": 0.31, "along [10−1]": 2.5}, "electron_density_of_states_mass_mₑ": 0.61, "effective_density_of_conduction_states_at_300_K_per_cm3": 1.2e+19, "distance_to_the_next_conduction_band_of_its_spin_eV": 0.1, "hole_mass_mₑ": 0.71, "hole_masses_by_direction_mₑ": {"at 7° from the normal to the bc plane": 0.61, "along b": 0.67, "at 7° from c": 0.9}, "hole_density_of_states_mass_mₑ": 0.99, "effective_density_of_valence_states_at_300_K_per_cm3": 2.5e+19, "distance_to_the_next_valence_band_of_its_spin_eV": 0.0}, "structure": {"cell": {"a": 7.562, "b": 4.417, "c": 7.663, "beta": 108.24}, "sites": [["Ca", "1a", 0, 0, 0], ["Gd", "1f", 0, 0.5, 0.5], ["Gd", "1g", 0.5, 0, 0.5], ["Te", "2m", 0.2475, 0, 0.7423], ["Te", "2n", 0.2588, 0.5, 0.2505]], "relaxed_in": "r²SCAN+rVV10", "starting_structure": "a calculated one, made by putting other elements into a structure from the Materials Project or the Crystallography Open Database and relaxing it with the learned potential PET-OMat"}, "ground_state": {"method": "r²SCAN+rVV10", "program": "dft", "energy_above_hull_meV_per_atom": 20, "magnetic_order": "antiferromagnetic", "kind_of_order_is_decided_in_this_method": false}, "notes_on_the_results": {"notes": ["The magnetic cell is twice as large as the crystal's primitive cell. That folds the bands, so the next band can be the same one, brought from another wavevector.", "The remaining notes are on the crystal's structure and ground state.", "Learned potentials relaxed some other structures of this formula and put them higher, and DFT didn't calculate them, so one may still be lower.", "The magnetic order is undecided, since the lowest states are too close to rank with confidence.", "The gap depends on the order: in r²SCAN+rVV10 and on the same k-points, another state, with a net moment of 14.0 μB per formula unit, has a gap that is 0.35 eV narrower."]}, "run_times": {"this_property": ["r²SCAN+rVV10 single point with band energies, 6 runs (14 atoms, 96 k-points, spin-polarised): from 78 s (bands at 37 k-points) to 4.2 min (bands at 320 k-points) on 16 vCPUs (Intel Xeon), summing to 18 min.", "BoltzTraP2, band interpolation and Boltzmann transport (14 atoms, 12 bands, 733 irreducible k-points): 22 s on 4 vCPUs (AMD EPYC).", "Together these used 4.9 vCPU-hours."]}}